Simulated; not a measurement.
{"formula": "La2O2Te", "space_group": "I4/mmm", "property": "infrared spectrum", "method": {"name": "r²SCAN, from the harmonic vibrations at Γ and the Born charges", "program": "dft", "known_error": "In our tests of r²SCAN on 200 measured infrared and Raman lines of 41 crystals, half of the frequencies were within 1.6% and nine in ten within 7%, soft ones worst, but no intensity was compared with a measurement."}, "notes": ["By symmetry, the optical modes are A1g + B1g + 2Eg, seen in Raman spectra alone; and 2A2u + 2Eu, seen in infrared spectra alone.", "The lines are at their harmonic, transverse frequencies. Stability away from Γ wasn't calculated. Intensities are areas, averaged over directions and for a mole of the formula as it's written. A relative one has the largest as 100, and is null where symmetry forbids the line. Brackets give the direction of the field that is absorbed. Only the main shares of the kinetic energy are given. A line with no motion named may still stretch bonds.", "The values leave out spin–orbit coupling.", "The remaining notes are on the crystal's structure and ground state.", "The gap in r²SCAN is typically 20 to 30% too narrow, by our tests.", "With spin–orbit coupling a gap in r²SCAN is usually too narrow, so it needn't be nearer the real one than the gap without."], "structure": {"cell": {"a": 4.131, "c": 13.159}, "sites": [["La", "4e", 0, 0, 0.3409], ["O", "4d", 0, 0.5, 0.25], ["Te", "2a", 0, 0, 0]], "relaxed_in": "r²SCAN", "starting_structure": "a measured one from the Crystallography Open Database"}, "values": {"infrared_active_lines": 4, "strongest_line_cm-1": 293, "its_intensity_km_per_mol": 2848, "total_intensity_km_per_mol": 4493, "highest_polar_longitudinal_frequency_cm-1": 522, "lines": [{"frequency_cm-1": 72, "symmetry": "Eu (⊥ c)", "relative_intensity": 8, "raman_active": false, "kinetic_energy": "Te 71%, La 28%"}, {"frequency_cm-1": 93, "symmetry": "A2u (∥ c)", "relative_intensity": 5, "raman_active": false, "kinetic_energy": "Te 69%, La 30%"}, {"frequency_cm-1": 118, "symmetry": "Eg", "relative_intensity": null, "raman_active": true, "kinetic_energy": "La 100%"}, {"frequency_cm-1": 196, "symmetry": "A1g", "relative_intensity": null, "raman_active": true, "kinetic_energy": "La 100%"}, {"frequency_cm-1": 293, "symmetry": "Eu (⊥ c)", "relative_intensity": 100, "raman_active": false, "kinetic_energy": "O 91%", "motion": "stretches La–O"}, {"frequency_cm-1": 299, "symmetry": "B1g", "relative_intensity": null, "raman_active": true, "kinetic_energy": "O 100%", "motion": "stretches La–O"}, {"frequency_cm-1": 406, "symmetry": "A2u (∥ c)", "relative_intensity": 45, "raman_active": false, "kinetic_energy": "O 93%", "motion": "stretches La–O"}, {"frequency_cm-1": 416, "symmetry": "Eg", "relative_intensity": null, "raman_active": true, "kinetic_energy": "O 100%", "motion": "stretches La–O"}]}, "ground_state": {"method": "r²SCAN", "program": "dft", "energy_above_hull_meV_per_atom": 0, "magnetic_order": "none"}, "notes_on_the_results": {"notes": ["The Born charges, as means over directions and each element's atoms, are 4.38 for La, −3.11 for O and −2.53 for Te."]}, "run_times": {"this_property": ["r²SCAN DFPT Γ-point phonons, permittivity and Born charges with their ground state (5 atoms, 147 k-points, 147-point k-mesh for the density and further k-points of its own for the field's response): 46 s on 4 vCPUs (AMD EPYC)."]}}